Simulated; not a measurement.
{"formula": "Ba2Ca2As2O", "space_group": "I4/mmm", "property": "phonon spectrum", "method": {"name": "harmonic phonons by finite displacements in r²SCAN+rVV10", "program": "The DFT code for the forces and phonopy 4.13 for the interpolation, with our own scripts for the force constants and sums", "known_error": "In our tests of r²SCAN on insulators without moments, the highest optical frequency at Γ, without any longitudinal shift, was typically 1.3% from the measured one (91 crystals) and the entropy at 298 K 1.2% (62), with nine in ten within about 6 and 4%, but one soft polar mode was 30% too low."}, "notes": ["The force constants are from frozen waves at 4 distinct wavevectors, on a superlattice that is at least 9 Å across.", "The LO–TO splitting is from Born charges and ε∞ found by perturbation theory with r²SCAN.", "The optical frequencies at Γ are without the shift of the longitudinal modes.", "On a superlattice under 10 Å across the displacements may be off by 5% or more, since it has few of the long waves on which they rest.", "The sums over the modes are given whether or not the crystal survives to each temperature, and leave out anharmonicity and thermal expansion.", "An instability between the calculated wavevectors could be missed, as could a weak one to a uniform strain.", "The Debye temperature is that of a Debye spectrum with the same mean frequency, and can lie far from the usual one, which rests on the sound waves.", "The dispersion's lines are in the reciprocal axes of the conventional cell, and run from Γ up to the wave that doubles the primitive cell. A point with * is interpolated, which is least sure for the lowest branches, and can make a real mode imaginary. At ζ = 0 the longitudinal modes have their shift for that direction. On a superlattice under 10 Å across, a low mode with * can be off by half or more, as one was in our test of HfVGe.", "Wavevectors q are in the reciprocal axes of the conventional cell."], "caution": "The crystal's structure or ground state is in some doubt; see the notes after the results.", "values": {"has_imaginary_modes": false, "highest_frequency_cm-1": 412, "optical_frequencies_at_gamma_cm-1": [69, 69, 92, 92, 100, 103, 118, 118, 136, 136, 145, 150, 171, 244, 244, 298, 335, 335], "highest_longitudinal_frequency_at_gamma_cm-1": 375, "frequencies_at_zone_boundary_cm-1": {"q = (0, 0, 1)": [34, 34, 55, 55, 69, 85, 100, 100, 115, 115, 128, 136, 136, 145, 166, 167, 245, 245, 335, 335, 340], "q = (1/2, 1/2, 0)": [64, 75, 78, 81, 85, 87, 97, 113, 124, 125, 128, 129, 130, 168, 169, 177, 243, 256, 331, 395, 396], "q = (1/2, 0, 1/2)": [70, 70, 71, 74, 86, 100, 112, 117, 117, 119, 132, 147, 163, 178, 184, 189, 205, 249, 273, 337, 412]}, "dispersion_cm-1": {"(ζ, 0, 0)": {"ζ = 0": [0, 0, 0, 69, 69, 92, 100, 100, 103, 118, 118, 136, 145, 150, 171, 178, 244, 249, 298, 335, 375], "ζ = 1/4*": [47, 50, 72, 73, 73, 87, 103, 111, 117, 119, 131, 138, 149, 154, 176, 188, 231, 258, 276, 336, 395], "ζ = 1/2*": [66, 70, 74, 78, 83, 101, 112, 116, 117, 119, 132, 148, 163, 178, 184, 189, 205, 249, 273, 337, 412], "ζ = 3/4*": [53, 62, 63, 67, 89, 92, 102, 105, 115, 116, 131, 139, 149, 158, 173, 176, 231, 258, 288, 336, 386], "ζ = 1": [34, 34, 55, 55, 69, 85, 100, 100, 115, 115, 128, 136, 136, 145, 166, 167, 245, 245, 335, 335, 340]}, "(ζ, ζ, 0)": {"ζ = 0": [0, 0, 0, 69, 69, 92, 100, 100, 103, 118, 118, 136, 145, 150, 171, 178, 244, 249, 298, 335, 375], "ζ = 1/8*": [33, 35, 58, 70, 74, 90, 95, 107, 118, 119, 127, 137, 143, 150, 173, 184, 235, 257, 286, 341, 382], "ζ = 1/4*": [60, 60, 72, 81, 82, 94, 99, 111, 121, 121, 133, 134, 139, 159, 176, 211, 214, 262, 282, 361, 393], "ζ = 3/8*": [67, 71, 79, 81, 86, 92, 100, 112, 124, 124, 128, 128, 134, 166, 173, 186, 245, 246, 315, 385, 397], "ζ = 1/2": [64, 75, 78, 81, 85, 87, 97, 113, 124, 125, 128, 129, 130, 168, 169, 177, 243, 256, 331, 395, 396]}, "(0, 0, ζ)": {"ζ = 0": [0, 0, 0, 69, 69, 92, 92, 100, 118, 118, 136, 136, 145, 150, 150, 174, 244, 244, 335, 335, 344], "ζ = 1/4*": [11, 11, 22, 67, 67, 93, 93, 99, 118, 118, 136, 136, 143, 145, 156, 173, 244, 244, 335, 335, 344], "ζ = 1/2*": [22, 22, 42, 63, 63, 96, 96, 96, 117, 117, 136, 136, 136, 145, 161, 171, 245, 245, 335, 335, 342], "ζ = 3/4*": [30, 30, 57, 57, 60, 91, 99, 99, 115, 115, 130, 136, 136, 145, 164, 169, 245, 245, 335, 335, 341], "ζ = 1": [34, 34, 55, 55, 69, 85, 100, 100, 115, 115, 128, 136, 136, 145, 166, 167, 245, 245, 335, 335, 340]}}, "density_of_states": {"bin_width_cm-1": 25, "percent_of_modes": [0, 2, 14, 14, 17, 14, 8, 6, 3, 4, 4, 2, 1, 3, 2, 3, 2]}, "mean_frequency_cm-1": 160, "mean_frequency_by_element_cm-1": {"Ba": 85, "Ca": 193, "As": 123, "O": 318}, "debye_temperature_of_the_mean_frequency_K": 307, "widest_gap_cm-1": 0, "zero_point_energy_meV_per_atom": 29.7, "vibrational_free_energy_meV_per_atom": {"50 K": 29, "100 K": 24, "200 K": 3, "298 K": -29, "600 K": -171, "1000 K": -419}, "vibrational_entropy_J_per_K_mol_atoms": {"50 K": 4.5, "100 K": 13.4, "200 K": 27.0, "298 K": 36.0, "600 K": 52.9, "1000 K": 65.5}, "isochoric_heat_capacity_J_per_K_mol_atoms": {"50 K": 8.9, "100 K": 16.6, "200 K": 21.9, "298 K": 23.4, "600 K": 24.5, "1000 K": 24.8}, "isochoric_specific_heat_at_298_K_J_per_g_K": 0.315, "mean_on_site_force_constant_N_per_m": {"Ba": 66, "Ca": 99, "As": 71, "O": 101}, "rms_displacement_along_one_axis_at_298_K_Å": {"Ba": 0.099, "Ca": 0.094, "As": 0.092, "O": 0.092}, "rms_displacement_along_one_axis_at_0_K_Å": {"Ba": 0.04, "Ca": 0.051, "As": 0.044, "O": 0.061}, "rms_displacement_by_axis_at_298_K_Å": {"Ba": {"c": 0.096, "perpendicular to c": 0.101}, "Ca": {"c": 0.104, "perpendicular to c": 0.089}, "As": {"c": 0.093, "perpendicular to c": 0.092}, "O": {"c": 0.111, "perpendicular to c": 0.08}}}, "structure": {"cell": {"a": 4.692, "c": 16.899}, "sites": [["Ba", "4e", 0, 0, 0.1691], ["Ca", "4c", 0, 0.5, 0], ["As", "4e", 0, 0, 0.375], ["O", "2a", 0, 0, 0]], "relaxed_in": "r²SCAN+rVV10", "starting_structure": "a calculated one, made by putting other elements into a structure from the Materials Project or the Crystallography Open Database and relaxing it with the learned potential PET-OMat"}, "ground_state": {"method": "r²SCAN+rVV10", "program": "dft", "energy_above_hull_meV_per_atom": 0, "magnetic_order": "none"}, "notes_on_the_results": {"notes": ["The zone's boundary is listed only where a wave doubles the cell. The softest mode there has 42% of its kinetic energy on Ba, 35% on As and 19% on Ca, and moves the atoms mostly perpendicular to c.", "The spectrum has no gap wider than 6 cm⁻¹.", "The remaining notes are on the crystal's structure and ground state.", "At its size, the gap in r²SCAN+rVV10 is typically 20 to 40% too narrow, by our tests, and can be under half the real one."]}, "run_times": {"this_property": ["r²SCAN+rVV10 single point (7 atoms, 512 k-points): 19 s on 4 vCPUs (AMD EPYC).", "r²SCAN+rVV10 single point, 24 runs: from 19 s (7 atoms, 512 k-points) to 46 s (14 atoms, 256 k-points) on 16 vCPUs (AMD EPYC), summing to 13 min.", "r²SCAN DFPT permittivity and Born charges with their ground state (7 atoms, 243 k-points, 576-point k-mesh for the density and further k-points of its own for the field's response): 33 s on 16 vCPUs (AMD EPYC).", "phonopy, phonon spectrum and thermal properties from given force constants (7 atoms): 2 s on 4 vCPUs (AMD EPYC).", "phonopy, phonon density of states from given force constants (7 atoms): 2 s on 4 vCPUs (AMD EPYC).", "phonopy, phonon dispersion from given force constants (7 atoms): 1 s on 4 vCPUs (AMD EPYC).", "Together these used 3.7 vCPU-hours."]}}